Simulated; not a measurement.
{"formula": "Li2CdGeS4", "space_group": "Pmn2_1", "property": "relaxed structure and ground state", "method": {"name": "MS2", "program": "VASP 6.6.1", "in_general": "The crystal is relaxed with density functional theory in VASP, a plane-wave PAW code, using MS2, a meta-GGA functional, with spin. DFT starts from a learned potential's guess (PET-MAD or PET-OMat) where that lies near the starting structure, and from the starting structure too where the guess goes far. A few collinear magnetic orders are tried wherever a moment survives, and the relaxation keeps the starting symmetry unless such an order lowers it. All this is at 0 K, for perfectly ordered crystals, without zero-point energy, spin–orbit coupling, a Hubbard U or long-range dispersion forces. VASP gives the energies, forces and stresses, and our own optimiser moves the atoms and the cell, with the stress corrected for the finite cutoff. In our tests, runs on one structure settled in states up to 0.17 eV per atom apart, and volumes were up to 8% too small."}, "values": {"volume_Å3_per_atom": 21.07, "density_g_per_cm3": 3.22, "formation_energy_eV_per_atom": -0.949, "band_gap_eV": 2.9, "least_direct_gap_eV": 2.9, "magnetic_order": "none"}, "structure": {"cell": {"a": 7.754, "b": 6.814, "c": 6.38}, "sites": [["Li", "4b", 0.2461, 0.1707, 0], ["Cd", "2a", 0, 0.3511, 0.4986], ["Ge", "2a", 0, 0.6736, 1.001], ["S", "2a", 0, 0.3636, 0.8986], ["S", "2a", 0, 0.6939, 0.3476], ["S", "4b", 0.2285, 0.8323, 0.8788]], "relaxed_in": "MS2", "starting_structure": "a measured one from the Crystallography Open Database", "before_relaxation": {"space_group": "Pmn2_1", "cell": {"a": 7.737, "b": 6.85, "c": 6.369}, "sites": [["Li", "4b", 0.2454, 0.1689, 0], ["Cd", "2a", 0, 0.3525, 0.4947], ["Ge", "2a", 0, 0.6739, 0.9981], ["S", "2a", 0, 0.3659, 0.8947], ["S", "2a", 0, 0.6928, 0.3441], ["S", "4b", 0.2293, 0.8313, 0.8768]]}}, "measured": ["Measured at an unlisted temperature: a = 7.737 Å, b = 6.850 Å and c = 6.369 Å (Lekse et al., Inorganic Chemistry, 2009; COD 4302973). The relaxed volume is 0.1% smaller. In the measured cell, the relaxed fractional coordinates put every atom within 0.02 Å of its measured place."], "notes_on_the_results": {"notes": ["Relaxed Li₂CdGeS₄: space group Pmn2_1, 16 atoms in the primitive cell, 21.07 Å³ per atom, 3.22 g/cm³", "Neighbours: Li has 4 S at 2.38 to 2.44 Å [LiS₄ tetrahedron, angles 106 to 113°]. Cd has 4 S (1 at 2.53, 1 at 2.55 and 2 at 2.56 Å) [CdS₄ tetrahedron]. Ge has 4 S (1 at 2.21 and 3 at 2.22 Å) [GeS₄ tetrahedron]. S1 has 1 Ge at 2.21 Å, 2 Li at 2.41 Å and 1 Cd at 2.55 Å. S2 has 1 Ge at 2.22 Å, 2 Li at 2.38 Å and 1 Cd at 2.53 Å. S3 has 1 Ge at 2.22 Å, 2 Li at 2.42 and 2.44 Å and 1 Cd at 2.56 Å. The shortest Li–Cd distance is 3.81 Å, Li–Li 3.82 Å, Cd–Ge 3.86 Å and Li–Ge 3.89 Å.", "Formation energy: −0.949 eV per atom, from bcc Li (space group Im-3m), hcp Cd (space group P6_3/mmc), Ge (space group Fd-3m) and orthorhombic S₈ (space group Fddd).", "Magnetism: no moments survive from a start with parallel spins.", "Band gap (MS2): 2.90 eV, direct, at Γ."]}, "run_times": {"this_calculation": ["VASP, MS2 single point (16 atoms, 3×3×3 k-mesh, spin-polarised, light settings): 9.6 min on 4 vCPUs (AMD EPYC).", "VASP, MS2 single point (16 atoms, 72 k-points): 2.6 min on 16 vCPUs (AMD EPYC).", "The learned potential PET-OMat, finite-difference Hessian to precondition DFT's relaxation (16 atoms): 12 s on 4 vCPUs (Intel Xeon).", "VASP, MS2 relaxation (16 atoms, 3×3×3 k-mesh, 3 steps): 4.9 min on 16 vCPUs (AMD EPYC).", "VASP, MS2 single point with band energies (16 atoms, 36 k-points, bands at 59 k-points): 9.9 min on 16 vCPUs (AMD EPYC).", "Together these used 5.3 vCPU-hours."]}}